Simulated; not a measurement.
{"material": "amorphous Si₆₇C₂₅O₈ at 2.517 g/cm³", "family": "covalent amorphous films", "design": {"base": "Si", "second": "C", "second_percent": 25, "third": "O", "third_percent": 8, "fourth": null, "fourth_percent": 0, "packing": 102}, "nominal_atomic_percent": {"C": 25.0, "O": 8.0, "Si": 67.0}, "method": "One cell of this glass, which learned potentials quenched from the melt and DFT then relaxed. One cell's values scatter about the glass's. Springs hindered gas molecules from forming while it was hot, and O from bonding to C or H. The density is an input. So fast a quench leaves far more dangling bonds than a real film has, and the composition may really crystallise or unmix. VASP then calculated the cells in r²SCAN+rVV10 at one k-point, without spin. A cell counts as relaxed if no force is over 0.15 eV/Å. A learned potential proposes how the ions follow a strain or a field, and directions in which it slides are pinned. That can leave one cell's modulus a fifth too high. The moduli are Voigt's averages, an upper bound. Neighbours are counted within 0.4 Å of the sum of their covalent radii but not across four-membered rings, and their means are over the atoms other than hydrogen. The mean bond length averages each kind of bond's median, and leaves out bonds to hydrogen. The formation energy is from the elements' crystals and molecules, whose runs had their own cutoff and k-meshes, with no correction. The electrons' responses are plain r²SCAN's. The spectrum is of independent electrons on a finer mesh, with the empty bands raised by HSE06's shift. The index is at 633 nm, from ε∞ in a finite field, with that spectrum's dispersion. A defect's absorption can pull a cell's index below √ε∞.", "check_against_measurements": {"summary": "Against measurements on deposited films, at their measured densities, this method's mean error, and its root-mean-square error in a change, were: Young's modulus 15% high and 31% (9 cases, and 4 with no value); index 31% high and 76% (10 cases, and 7 with no value); dielectric constant κ 4% low and 23% (13 cases, and 1 with no value). Over amorphous materials of all sorts, they were 1% high and 2% for 50 bond lengths, and 1% high and 13% for 53 coordination numbers. The index did no better than predicting no change. No formation energy or thermal conductivity was compared.", "properties": {"Young's modulus": {"bar": "missed, with an error in a change of 31%, against a bar of 22% and 143% for predicting no change", "least_change_taken_as_resolved": "37%"}, "dielectric constant κ": {"bar": "missed, with an error in a change of 23%, against a bar of 15% and 40% for predicting no change", "least_change_taken_as_resolved": "27%"}, "mean bond length": {"bar": "missed, with an error in a change of 2.7% among films, against a bar of 2% and 22% for predicting no change", "least_change_taken_as_resolved": "4%"}, "mean coordination number": {"bar": "missed, with an error in a change of 13% (15% among films), against a bar of 10% and 69% for predicting no change", "least_change_taken_as_resolved": "17%"}}, "failed": {"refractive index": "an error in a change of 76%, against a bar of 3.5% and 18% for predicting no change"}}, "atoms_in_the_cell": {"C": 25, "O": 8, "Si": 67}, "density_g_per_cm3": 2.517, "youngs_modulus_gpa": 166.093, "mean_coordination": 3.78, "mean_bond_length_angstrom": 2.086, "formation_energy_ev_per_atom": -0.072, "pressure_gpa": -4.626, "bulk_modulus_gpa": 87.957, "shear_modulus_gpa": 70.065, "failures": [], "structure_from_the_learned_potential": {"cubic_cell_side_angstrom": 11.508, "positions_angstrom": {"C": [[10.074, 2.755, 4.084], [0.729, 6.462, 4.461], [4.095, 3.104, 8.317], [10.774, 6.973, 7.319], [10.374, 11.06, 4.15], [6.234, 1.159, 9.968], [7.341, 3.469, 8.456], [10.704, 2.476, 0.86], [6.145, 0.942, 7.018], [9.313, 1.22, 6.734], [9.789, 5.096, 2.635], [3.177, 1.382, 5.749], [7.882, 10.102, 5.994], [5.481, 7.901, 6.557], [2.364, 1.567, 1.61], [7.285, 3.496, 5.07], [9.192, 5.842, 5.398], [8.154, 10.89, 9.067], [5.534, 3.401, 11.215], [10.63, 9.294, 9.587], [5.061, 1.702, 3.2], [7.747, 2.904, 2.036], [5.053, 10.487, 4.822], [3.657, 4.419, 2.046], [7.624, 0.797, 4.236]], "O": [[1.108, 9.1, 7.45], [8.807, 9.453, 0.138], [7.889, 8.059, 9.749], [8.276, 7.818, 7.215], [3.538, 0.365, 8.256], [5.303, 10.149, 8.865], [10.229, 9.969, 6.922], [10.194, 8.332, 4.886]], "Si": [[5.796, 9.772, 3.22], [9.612, 9.787, 5.253], [8.831, 11.004, 7.363], [5.75, 2.944, 9.362], [6.126, 5.038, 4.907], [1.36, 1.125, 5.723], [2.067, 8.204, 11.491], [5.559, 0.45, 1.812], [2.729, 8.619, 7.503], [7.51, 2.384, 6.844], [10.742, 6.845, 5.441], [4.277, 8.819, 5.593], [6.344, 11.408, 8.683], [7.56, 11.217, 2.724], [10.272, 5.936, 10.527], [2.813, 1.285, 11.243], [3.911, 5.236, 3.765], [1.378, 8.244, 3.828], [11.174, 1.356, 7.619], [7.267, 3.648, 0.445], [0.489, 2.85, 4.219], [9.547, 3.244, 2.229], [3.656, 10.336, 8.822], [7.248, 5.321, 8.297], [8.165, 0.891, 10.326], [3.963, 0.532, 4.353], [0.871, 2.668, 1.801], [2.422, 6.393, 8.632], [0.785, 10.767, 4.296], [3.91, 10.208, 1.368], [10.12, 0.681, 0.339], [5.006, 8.183, 1.77], [8.554, 3.108, 9.917], [9.779, 10.774, 2.332], [7.9, 6.471, 10.234], [7.721, 6.751, 4.446], [6.593, 11.35, 5.501], [11.434, 11.101, 9.914], [1.877, 4.891, 5.025], [8.988, 6.333, 7.173], [0.406, 3.338, 8.767], [6.855, 2.356, 3.579], [10.676, 3.608, 10.768], [5.456, 6.095, 6.902], [2.622, 3.146, 9.619], [2.216, 10.543, 10.696], [0.404, 8.053, 1.691], [8.574, 6.553, 2.257], [3.647, 7.617, 3.603], [2.399, 11.461, 2.673], [11.092, 8.749, 7.866], [11.405, 7.967, 10.735], [6.818, 6.04, 0.745], [5.136, 1.547, 11.371], [0.084, 5.895, 2.692], [9.427, 1.136, 4.795], [1.828, 4.772, 1.406], [4.699, 4.891, 0.464], [9.044, 4.279, 4.488], [3.509, 4.779, 7.318], [9.602, 8.639, 1.402], [4.184, 1.504, 7.233], [2.73, 5.377, 10.753], [7.163, 8.373, 6.152], [8.79, 9.377, 9.999], [0.127, 5.812, 8.524], [3.757, 2.602, 2.283]]}}, "structure_relaxed_by_dft": {"cubic_cell_side_angstrom": 11.508, "positions_angstrom": {"C": [[10.073, 2.766, 4.074], [0.733, 6.436, 4.42], [4.121, 3.109, 8.314], [10.814, 6.965, 7.311], [10.38, 11.061, 4.127], [6.242, 1.171, 9.972], [7.394, 3.482, 8.465], [10.703, 2.458, 0.867], [6.153, 0.941, 7.024], [9.304, 1.238, 6.732], [9.729, 5.106, 2.626], [3.188, 1.401, 5.726], [7.9, 10.111, 5.966], [5.525, 7.951, 6.661], [2.379, 1.504, 1.589], [7.284, 3.514, 5.095], [9.194, 5.834, 5.427], [8.138, 10.874, 9.052], [5.569, 3.435, 11.186], [10.594, 9.274, 9.542], [5.075, 1.684, 3.249], [7.723, 2.944, 2.043], [5.062, 10.464, 4.836], [3.661, 4.37, 2.054], [7.634, 0.828, 4.245]], "O": [[1.115, 9.119, 7.445], [8.797, 9.381, 0.118], [7.813, 8.062, 9.728], [8.343, 7.866, 7.232], [3.532, 0.388, 8.25], [5.261, 10.172, 8.937], [10.246, 9.962, 6.89], [10.202, 8.322, 4.862]], "Si": [[5.843, 9.806, 3.24], [9.614, 9.779, 5.229], [8.831, 11.011, 7.346], [5.779, 2.96, 9.34], [6.125, 5.061, 4.935], [1.37, 1.101, 5.701], [2.051, 8.292, 11.481], [5.622, 0.507, 1.792], [2.721, 8.609, 7.497], [7.532, 2.371, 6.848], [10.758, 6.831, 5.428], [4.306, 8.788, 5.63], [6.318, 11.404, 8.688], [7.567, 11.259, 2.725], [10.202, 5.954, 10.559], [2.799, 1.246, 11.218], [3.929, 5.195, 3.776], [1.385, 8.247, 3.755], [11.16, 1.356, 7.599], [7.277, 3.348, 0.386], [0.492, 2.84, 4.222], [9.553, 3.257, 2.237], [3.614, 10.35, 8.812], [7.273, 5.341, 8.338], [8.164, 0.859, 10.311], [3.976, 0.501, 4.358], [0.894, 2.625, 1.814], [2.433, 6.376, 8.681], [0.81, 10.749, 4.252], [4.126, 10.234, 1.312], [10.101, 0.659, 0.315], [5.068, 8.168, 1.874], [8.616, 3.075, 9.897], [9.753, 10.779, 2.33], [7.783, 6.518, 10.314], [7.728, 6.764, 4.478], [6.604, 11.359, 5.505], [11.363, 11.121, 9.809], [1.887, 4.865, 5.006], [9.014, 6.366, 7.2], [0.429, 3.336, 8.784], [6.835, 2.375, 3.629], [10.708, 3.632, 10.794], [5.479, 6.129, 6.944], [2.65, 3.115, 9.625], [2.064, 10.595, 10.596], [0.316, 8.026, 1.644], [8.481, 6.554, 2.271], [3.662, 7.577, 3.649], [2.47, 11.366, 2.623], [11.091, 8.752, 7.83], [11.439, 7.97, 10.657], [6.509, 6.473, 0.868], [5.107, 1.562, 11.357], [0.061, 5.876, 2.653], [9.434, 1.145, 4.795], [1.818, 4.732, 1.41], [4.733, 4.885, 0.502], [9.027, 4.275, 4.519], [3.518, 4.786, 7.328], [9.519, 8.644, 1.457], [4.199, 1.51, 7.211], [2.769, 5.306, 10.758], [7.194, 8.392, 6.187], [8.768, 9.352, 9.968], [0.121, 5.79, 8.548], [3.782, 2.545, 2.28]]}}, "run_times": ["melt and quenches on learned NEPs in LAMMPS, and an anneal on PET-MAD-S 1.6, 6 runs (100 atoms): 2,447 to 6,080 s each on 4 vCPUs (AMD EPYC, Intel Xeon).", "r²SCAN+rVV10 relaxation in VASP, 6 runs (100 atoms): 476 to 1,399 s each on 16 vCPUs (AMD EPYC).", "r²SCAN response to a field in VASP, 3 runs (100 atoms): 1,345 to 1,698 s each on 16 vCPUs (AMD EPYC, Intel Xeon).", "r²SCAN+rVV10 force constants in VASP, 3 runs (100 atoms): 456 to 840 s each on 16 vCPUs (Intel Xeon).", "r²SCAN+rVV10 elastic constants in VASP, 6 runs (100 atoms): 693 to 1,302 s each on 16 vCPUs (AMD EPYC, Intel Xeon).", "HSE06 levels in VASP, 4 runs (100 atoms): 109 to 190 s each on 16 vCPUs (AMD EPYC, Intel Xeon).", "r²SCAN optical spectrum in VASP, 4 runs (100 atoms): 446 to 565 s each on 16 vCPUs (AMD EPYC, Intel Xeon).", "r²SCAN response to a field in VASP (again, by damped steps, as the Born charges had missed their sum rule) (100 atoms): 5,309 s on 16 vCPUs (AMD EPYC).", "r²SCAN response to a field in VASP, with no result: 91 s on 16 vCPUs (Intel Xeon)."]}